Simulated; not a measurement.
{"material": "amorphous Mg₀.₅Si₀.₅O₁.₂₉N₀.₁₄ on GaN", "family": "amorphous insulators on GaN and silicon carbide", "design": {"channel": "GaN", "host": "Mg", "guest": "Si", "share": 0.5, "nitrogen": 0.1}, "what": "one periodic stack of amorphous Mg₀.₅Si₀.₅O₁.₂₉N₀.₁₄ and GaN(0001), with two interfaces", "formula": "Ga120Mg27H18N128O78Si27", "method": "Quenched from the melt with the learned potential PET-MAD, and partly relaxed in r²SCAN with the channel's inner planes held. The barriers use this stack's line-up, HSE06 edges for the channel, and dielectric-dependent PBE0 edges for the vibrating glass. The channel is two mirrored halves, whose backs are capped with hydrogen and face each other across a gap.", "check_against_measurements": {"summary": "Barriers for holes were compared with 18 photoemission values from three groups, mostly of simple oxides on GaN. A change of insulator within one group's values was 0.63 eV off, against 1.03 eV for predicting no change, but among the metal oxides alone it was hardly better than predicting no change. Barriers for electrons failed the same check (1.6 eV off, no better than no change), and oxynitrides, the interface's own dipole and the other properties are unchecked.", "properties": {"barrier for holes": {"bar": "missed, with an error in a change of 0.63 eV, where 0.5 was allowed and predicting no change gives 1.03", "least_change_taken_as_resolved": "0.65 eV"}}, "failed": {"barrier for electrons": "an error in a change of 1.63 eV, against a bar of 0.50 and 1.60 for predicting no change"}}, "known_limit": "Against 12 measured cases on GaN and SiC, ten of this method's conduction edges were within about 0.8 eV, as often high as low. MgO's was about 3 eV too low, and that of an oxide of Al and Ti 1.5 eV too high. So a change in the barrier for electrons between insulators was no better than predicting none.", "caveats": ["By our own rule, a cell is partly crystallised if its cations' strongest Bragg peak is over half a perfect crystal's. Glassy ones have 0.15 to 0.4 of it, and some lie between.", "The hybrid's gaps of these glasses can miss those of real films by about 2 eV either way. Silica's is 9.9 eV against a measured 8.9 (Afanas'ev and Stesmans, 2000), and MgO's barriers on GaN are 2.3 eV for holes and 0.1 for electrons, against a measured 1.2 and 2.8 (Supardan and colleagues, 2019)."], "why_null": "On GaN, this method put the conduction edge about 3 eV too low for MgO, and 1.5 eV too high for an oxide of Al and Ti, so it gives no barrier for electrons for insulators like those.", "against_photoemission": "This very pair wasn't compared. In the check's MgO on GaN, the insulator's conduction edge over the channel's valence edge is 2.91 eV below one group's measured value, and the barrier for holes is 1.12 eV above one group's measured value. In the check's SiO₂ on GaN, the barrier for holes is within 0.1 eV of the median of 2 series of measurements (whose values span 1.2 eV). Nitrogen moves the valence edge, and this design may miss by another amount.", "quench_ps": 13.8, "partly_crystallised": false, "strongest_bragg_peak_of_the_cations": 0.22, "barriers_ev": {"electrons": null, "holes": 0.669}, "r2scan_gap_at_one_k_point_ev": 1.04, "largest_force_left_ev_angstrom": 0.105, "structure_from_learned_potential": {"lattice_angstrom": [[9.567, 5.524, 0.0], [-9.567, 5.524, 0.0], [0.0, 0.0, 48.019]], "sites_fractional": [["Ga", 0.9999, 0.4981, 0.5844], ["Ga", 0.1617, 0.8352, 0.5843], ["Ga", 0.0005, 0.0034, 0.5821], ["Ga", 0.167, 0.335, 0.5829], ["Ga", 0.3333, 0.6695, 0.5856], ["Ga", 0.3305, 0.1677, 0.5838], ["Ga", 0.4979, 0.4948, 0.5828], ["Ga", 0.6617, 0.8261, 0.5815], ["Ga", 0.5038, 0.0068, 0.5867], ["Ga", 0.6697, 0.337, 0.5825], ["Ga", 0.8328, 0.6672, 0.5826], ["Ga", 0.8308, 0.1665, 0.5849], ["N", 0.1664, 0.6679, 0.5725], ["N", 0.3332, 0.0004, 0.572], ["N", 0.1692, 0.171, 0.569], ["N", 0.3339, 0.5039, 0.5713], ["N", 0.499, 0.8353, 0.5724], ["N", 0.4988, 0.3292, 0.5702], ["N", 0.6636, 0.6643, 0.5695], ["N", 0.8262, 0.9968, 0.5717], ["N", 0.6666, 0.167, 0.5703], ["N", 0.8391, 0.5051, 0.5697], ["N", 0.9977, 0.8354, 0.5701], ["N", 0.9987, 0.3305, 0.5707], ["Ga", 0.1664, 0.6667, 0.5308], ["Ga", 0.3339, 0.0004, 0.5309], ["Ga", 0.1679, 0.1677, 0.5293], ["Ga", 0.3335, 0.5007, 0.5303], ["Ga", 0.4992, 0.834, 0.5306], ["Ga", 0.4997, 0.3322, 0.5298], ["Ga", 0.6665, 0.6662, 0.5292], ["Ga", 0.8326, 0.0004, 0.5301], ["Ga", 0.6663, 0.1662, 0.5302], ["Ga", 0.8344, 0.5006, 0.5296], ["Ga", 0.0, 0.8335, 0.5298], ["Ga", 0.9995, 0.3327, 0.5301], ["N", 0.0, 0.5, 0.5169], ["N", 0.1667, 0.8333, 0.5169], ["N", 0.0, 0.0, 0.5169], ["N", 0.1667, 0.3333, 0.5169], ["N", 0.3333, 0.6667, 0.5169], ["N", 0.3333, 0.1667, 0.5169], ["N", 0.5, 0.5, 0.5169], ["N", 0.6667, 0.8333, 0.5169], ["N", 0.5, 0.0, 0.5169], ["N", 0.6667, 0.3333, 0.5169], ["N", 0.8333, 0.6667, 0.5169], ["N", 0.8333, 0.1667, 0.5169], ["Ga", 0.0, 0.5, 0.4761], ["Ga", 0.1667, 0.8333, 0.4761], ["Ga", 0.0, 0.0, 0.4761], ["Ga", 0.1667, 0.3333, 0.4761], ["Ga", 0.3333, 0.6667, 0.4761], ["Ga", 0.3333, 0.1667, 0.4761], ["Ga", 0.5, 0.5, 0.4761], ["Ga", 0.6667, 0.8333, 0.4761], ["Ga", 0.5, 0.0, 0.4761], ["Ga", 0.6667, 0.3333, 0.4761], ["Ga", 0.8333, 0.6667, 0.4761], ["Ga", 0.8333, 0.1667, 0.4761], ["N", 0.1667, 0.6667, 0.4628], ["N", 0.3333, 1.0, 0.4628], ["N", 0.1667, 0.1667, 0.4628], ["N", 0.3333, 0.5, 0.4628], ["N", 0.5, 0.8333, 0.4628], ["N", 0.5, 0.3333, 0.4628], ["N", 0.6667, 0.6667, 0.4628], ["N", 0.8333, 1.0, 0.4628], ["N", 0.6667, 0.1667, 0.4628], ["N", 0.8333, 0.5, 0.4628], ["N", 0.0, 0.8333, 0.4628], ["N", 1.0, 0.3333, 0.4628], ["Ga", 0.1667, 0.6667, 0.422], ["Ga", 0.3333, 1.0, 0.422], ["Ga", 0.1667, 0.1667, 0.422], ["Ga", 0.3333, 0.5, 0.422], ["Ga", 0.5, 0.8333, 0.422], ["Ga", 0.5, 0.3333, 0.422], ["Ga", 0.6667, 0.6667, 0.422], ["Ga", 0.8333, 1.0, 0.422], ["Ga", 0.6667, 0.1667, 0.422], ["Ga", 0.8333, 0.5, 0.422], ["Ga", 0.0, 0.8333, 0.422], ["Ga", 1.0, 0.3333, 0.422], ["N", 0.0, 0.5, 0.4087], ["N", 0.1667, 0.8333, 0.4087], ["N", 0.0, 0.0, 0.4087], ["N", 0.1667, 0.3333, 0.4087], ["N", 0.3333, 0.6667, 0.4087], ["N", 0.3333, 0.1667, 0.4087], ["N", 0.5, 0.5, 0.4087], ["N", 0.6667, 0.8333, 0.4087], ["N", 0.5, 0.0, 0.4087], ["N", 0.6667, 0.3333, 0.4087], ["N", 0.8333, 0.6667, 0.4087], ["N", 0.8333, 0.1667, 0.4087], ["Ga", 0.0, 0.5, 0.368], ["Ga", 0.1667, 0.8333, 0.368], ["Ga", 0.0, 0.0, 0.368], ["Ga", 0.1667, 0.3333, 0.368], ["Ga", 0.3333, 0.6667, 0.368], ["Ga", 0.3333, 0.1667, 0.368], ["Ga", 0.5, 0.5, 0.368], ["Ga", 0.6667, 0.8333, 0.368], ["Ga", 0.5, 0.0, 0.368], ["Ga", 0.6667, 0.3333, 0.368], ["Ga", 0.8333, 0.6667, 0.368], ["Ga", 0.8333, 0.1667, 0.368], ["N", 0.1667, 0.6667, 0.3546], ["N", 0.3333, 1.0, 0.3546], ["N", 0.1667, 0.1667, 0.3546], ["N", 0.3333, 0.5, 0.3546], ["N", 0.5, 0.8333, 0.3546], ["N", 0.5, 0.3333, 0.3546], ["N", 0.6667, 0.6667, 0.3546], ["N", 0.8333, 1.0, 0.3546], ["N", 0.6667, 0.1667, 0.3546], ["N", 0.8333, 0.5, 0.3546], ["N", 0.0, 0.8333, 0.3546], ["N", 1.0, 0.3333, 0.3546], ["H", 0.3333, 1.0, 0.3334], ["H", 0.1667, 0.1667, 0.3334], ["H", 0.3333, 0.5, 0.3334], ["H", 0.5, 0.8333, 0.3334], ["H", 0.6667, 0.6667, 0.3334], ["H", 0.6667, 0.1667, 0.3334], ["H", 0.8333, 0.5, 0.3334], ["H", 0.0, 0.8333, 0.3334], ["H", 1.0, 0.3333, 0.3334], ["Ga", 0.9992, 0.5007, 0.9983], ["Ga", 0.1699, 0.837, 0.9995], ["Ga", 0.0019, 0.0089, 0.998], ["Ga", 0.1701, 0.3375, 0.9956], ["Ga", 0.3356, 0.6674, 0.0028], ["Ga", 0.3327, 0.1671, 0.0018], ["Ga", 0.5081, 0.506, 0.9998], ["Ga", 0.669, 0.8339, 0.0028], ["Ga", 0.4944, 0.9939, 0.001], ["Ga", 0.6663, 0.3337, 0.001], ["Ga", 0.8387, 0.6703, 0.0016], ["Ga", 0.8276, 0.1692, 0.9991], ["N", 0.1677, 0.6671, 0.0124], ["N", 0.3321, 0.9986, 0.0144], ["N", 0.1661, 0.173, 0.0132], ["N", 0.338, 0.5024, 0.0121], ["N", 0.5012, 0.8305, 0.0148], ["N", 0.5026, 0.3383, 0.0136], ["N", 0.6714, 0.6682, 0.0149], ["N", 0.8336, 0.0058, 0.0129], ["N", 0.6608, 0.1636, 0.0134], ["N", 0.8351, 0.501, 0.0133], ["N", 0.0053, 0.8407, 0.0124], ["N", 0.9995, 0.3341, 0.0112], ["Ga", 0.1661, 0.6667, 0.054], ["Ga", 0.333, 0.9998, 0.0545], ["Ga", 0.166, 0.1677, 0.0535], ["Ga", 0.3336, 0.4989, 0.0537], ["Ga", 0.5005, 0.8332, 0.0552], ["Ga", 0.5004, 0.3341, 0.0542], ["Ga", 0.6669, 0.6662, 0.0549], ["Ga", 0.8346, 0.0017, 0.0538], ["Ga", 0.6662, 0.166, 0.0542], ["Ga", 0.8338, 0.5, 0.0541], ["Ga", 0.0014, 0.8355, 0.0537], ["Ga", 0.0006, 0.3332, 0.0528], ["N", 0.0, 0.5, 0.0674], ["N", 0.1667, 0.8333, 0.0674], ["N", 0.0, 0.0, 0.0674], ["N", 0.1667, 0.3333, 0.0674], ["N", 0.3333, 0.6667, 0.0674], ["N", 0.3333, 0.1667, 0.0674], ["N", 0.5, 0.5, 0.0674], ["N", 0.6667, 0.8333, 0.0674], ["N", 0.5, 0.0, 0.0674], ["N", 0.6667, 0.3333, 0.0674], ["N", 0.8333, 0.6667, 0.0674], ["N", 0.8333, 0.1667, 0.0674], ["Ga", 0.0, 0.5, 0.1082], ["Ga", 0.1667, 0.8333, 0.1082], ["Ga", 0.0, 0.0, 0.1082], ["Ga", 0.1667, 0.3333, 0.1082], ["Ga", 0.3333, 0.6667, 0.1082], ["Ga", 0.3333, 0.1667, 0.1082], ["Ga", 0.5, 0.5, 0.1082], ["Ga", 0.6667, 0.8333, 0.1082], ["Ga", 0.5, 0.0, 0.1082], ["Ga", 0.6667, 0.3333, 0.1082], ["Ga", 0.8333, 0.6667, 0.1082], ["Ga", 0.8333, 0.1667, 0.1082], ["N", 0.1667, 0.6667, 0.1215], ["N", 0.3333, 1.0, 0.1215], ["N", 0.1667, 0.1667, 0.1215], ["N", 0.3333, 0.5, 0.1215], ["N", 0.5, 0.8333, 0.1215], ["N", 0.5, 0.3333, 0.1215], ["N", 0.6667, 0.6667, 0.1215], ["N", 0.8333, 1.0, 0.1215], ["N", 0.6667, 0.1667, 0.1215], ["N", 0.8333, 0.5, 0.1215], ["N", 0.0, 0.8333, 0.1215], ["N", 1.0, 0.3333, 0.1215], ["Ga", 0.1667, 0.6667, 0.1623], ["Ga", 0.3333, 1.0, 0.1623], ["Ga", 0.1667, 0.1667, 0.1623], ["Ga", 0.3333, 0.5, 0.1623], ["Ga", 0.5, 0.8333, 0.1623], ["Ga", 0.5, 0.3333, 0.1623], ["Ga", 0.6667, 0.6667, 0.1623], ["Ga", 0.8333, 1.0, 0.1623], ["Ga", 0.6667, 0.1667, 0.1623], ["Ga", 0.8333, 0.5, 0.1623], ["Ga", 0.0, 0.8333, 0.1623], ["Ga", 1.0, 0.3333, 0.1623], ["N", 0.0, 0.5, 0.1756], ["N", 0.1667, 0.8333, 0.1756], ["N", 0.0, 0.0, 0.1756], ["N", 0.1667, 0.3333, 0.1756], ["N", 0.3333, 0.6667, 0.1756], ["N", 0.3333, 0.1667, 0.1756], ["N", 0.5, 0.5, 0.1756], ["N", 0.6667, 0.8333, 0.1756], ["N", 0.5, 0.0, 0.1756], ["N", 0.6667, 0.3333, 0.1756], ["N", 0.8333, 0.6667, 0.1756], ["N", 0.8333, 0.1667, 0.1756], ["Ga", 0.0, 0.5, 0.2163], ["Ga", 0.1667, 0.8333, 0.2163], ["Ga", 0.0, 0.0, 0.2163], ["Ga", 0.1667, 0.3333, 0.2163], ["Ga", 0.3333, 0.6667, 0.2163], ["Ga", 0.3333, 0.1667, 0.2163], ["Ga", 0.5, 0.5, 0.2163], ["Ga", 0.6667, 0.8333, 0.2163], ["Ga", 0.5, 0.0, 0.2163], ["Ga", 0.6667, 0.3333, 0.2163], ["Ga", 0.8333, 0.6667, 0.2163], ["Ga", 0.8333, 0.1667, 0.2163], ["N", 0.1667, 0.6667, 0.2297], ["N", 0.3333, 1.0, 0.2297], ["N", 0.1667, 0.1667, 0.2297], ["N", 0.3333, 0.5, 0.2297], ["N", 0.5, 0.8333, 0.2297], ["N", 0.5, 0.3333, 0.2297], ["N", 0.6667, 0.6667, 0.2297], ["N", 0.8333, 1.0, 0.2297], ["N", 0.6667, 0.1667, 0.2297], ["N", 0.8333, 0.5, 0.2297], ["N", 0.0, 0.8333, 0.2297], ["N", 1.0, 0.3333, 0.2297], ["H", 0.3333, 1.0, 0.2509], ["H", 0.1667, 0.1667, 0.2509], ["H", 0.3333, 0.5, 0.2509], ["H", 0.5, 0.8333, 0.2509], ["H", 0.6667, 0.6667, 0.2509], ["H", 0.6667, 0.1667, 0.2509], ["H", 0.8333, 0.5, 0.2509], ["H", 0.0, 0.8333, 0.2509], ["H", 1.0, 0.3333, 0.2509], ["N", 0.1972, 0.3597, 0.9573], ["O", 0.0054, 0.4863, 0.8533], ["Mg", 0.8929, 0.2879, 0.7652], ["Mg", 0.1788, 0.4823, 0.6471], ["O", 0.3749, 0.9805, 0.8703], ["Mg", 0.3528, 0.5076, 0.8026], ["Si", 0.0837, 0.829, 0.6534], ["O", 0.9006, 0.1132, 0.757], ["O", 0.9563, 0.3505, 0.8041], ["O", 0.8274, 0.0159, 0.6696], ["O", 0.5169, 0.8412, 0.6666], ["Si", 0.6087, 0.4869, 0.857], ["O", 0.8116, 0.9955, 0.9034], ["Mg", 0.7581, 0.2673, 0.7022], ["N", 0.3432, 0.2374, 0.9136], ["Si", 0.972, 0.0163, 0.6745], ["Mg", 0.4908, 0.3247, 0.9458], ["Si", 0.3326, 0.3802, 0.7417], ["O", 0.6602, 0.3205, 0.9624], ["O", 0.0157, 0.4575, 0.7393], ["O", 0.8389, 0.6923, 0.963], ["O", 0.2947, 0.1606, 0.6233], ["O", 0.0011, 0.8993, 0.9076], ["O", 0.8118, 0.3523, 0.6655], ["O", 0.4771, 0.4127, 0.7234], ["O", 0.4496, 0.9169, 0.9661], ["Si", 0.7068, 0.2313, 0.9412], ["O", 0.6813, 0.8184, 0.9646], ["Si", 0.2349, 0.7731, 0.796], ["O", 0.6966, 0.8835, 0.7819], ["Si", 0.8471, 0.86, 0.899], ["Mg", 0.9625, 0.7585, 0.7808], ["Si", 0.1586, 0.1794, 0.6321], ["O", 0.9333, 0.0583, 0.8102], ["O", 0.0165, 0.064, 0.6173], ["O", 0.9808, 0.0099, 0.7079], ["O", 0.9938, 0.5181, 0.9607], ["O", 0.0986, 0.8453, 0.8529], ["Mg", 0.676, 0.0382, 0.651], ["Si", 0.2599, 0.9472, 0.8443], ["N", 0.7987, 0.8541, 0.8634], ["Si", 0.0637, 0.488, 0.8222], ["O", 0.3345, 0.7429, 0.7759], ["O", 0.3398, 0.8714, 0.9162], ["O", 0.9773, 0.8861, 0.6596], ["O", 0.081, 0.7093, 0.7255], ["O", 0.9585, 0.9229, 0.7668], ["Mg", 0.5366, 0.6659, 0.897], ["O", 0.6097, 0.7412, 0.6293], ["O", 0.281, 0.3162, 0.864], ["O", 0.8577, 0.5702, 0.7612], ["O", 0.1264, 0.5068, 0.6864], ["O", 0.0907, 0.63, 0.8052], ["Mg", 0.6576, 0.4196, 0.7446], ["O", 0.4831, 0.0005, 0.7557], ["O", 0.3271, 0.4933, 0.9075], ["O", 0.177, 0.8166, 0.9597], ["O", 0.0157, 0.6694, 0.6631], ["Mg", 0.8167, 0.005, 0.9453], ["Si", 0.3172, 0.8144, 0.948], ["O", 0.1884, 0.3356, 0.6223], ["N", 0.7201, 0.7294, 0.9174], ["O", 0.7429, 0.0819, 0.8545], ["O", 0.8809, 0.7805, 0.8158], ["O", 0.3367, 0.1671, 0.9649], ["O", 0.7756, 0.1505, 0.96], ["O", 0.8315, 0.3445, 0.9213], ["Si", 0.2302, 0.488, 0.9358], ["O", 0.7073, 0.2566, 0.744], ["O", 0.362, 0.8265, 0.7092], ["O", 0.3341, 0.3297, 0.8097], ["O", 0.687, 0.1613, 0.7945], ["Si", 0.3491, 0.2641, 0.8387], ["Si", 0.6598, 0.6165, 0.6342], ["Si", 0.947, 0.5646, 0.7346], ["Si", 0.8619, 0.9821, 0.7804], ["O", 0.5763, 0.1407, 0.9223], ["O", 0.1214, 0.1606, 0.6649], ["Mg", 0.0654, 0.0841, 0.7423], ["Si", 0.5223, 0.9089, 0.699], ["Si", 0.0744, 0.3969, 0.7121], ["O", 0.3175, 0.8738, 0.8221], ["O", 0.5215, 0.2442, 0.7782], ["O", 0.8139, 0.484, 0.7122], ["N", 0.5371, 0.8423, 0.8821], ["Mg", 0.3466, 0.0168, 0.6397], ["O", 0.5089, 0.0164, 0.6245], ["O", 0.8106, 0.676, 0.62], ["O", 0.6193, 0.8861, 0.7213], ["O", 0.249, 0.702, 0.8744], ["O", 0.7187, 0.3656, 0.6187], ["O", 0.2297, 0.9093, 0.6709], ["O", 0.2151, 0.5019, 0.8283], ["Mg", 0.0029, 0.7736, 0.9361], ["O", 0.7865, 0.5921, 0.8572], ["O", 0.3956, 0.5634, 0.6653], ["Mg", 0.401, 0.0915, 0.9066], ["Si", 0.9709, 0.4903, 0.9278], ["O", 0.1531, 0.8612, 0.6217], ["Mg", 0.0195, 0.967, 0.8336], ["O", 0.1017, 0.4723, 0.9153], ["Mg", 0.8367, 0.1585, 0.8209], ["O", 0.8138, 0.1867, 0.6235], ["O", 0.6693, 0.5768, 0.6665], ["Mg", 0.2789, 0.8427, 0.744], ["N", 0.5366, 0.4922, 0.8865], ["Mg", 0.016, 0.6562, 0.8704], ["Mg", 0.182, 0.5056, 0.8718], ["O", 0.5604, 0.5341, 0.9606], ["Mg", 0.4956, 0.4986, 0.6875], ["O", 0.6042, 0.6066, 0.8338], ["Mg", 0.186, 0.1716, 0.9438], ["O", 0.9972, 0.035, 0.9603], ["Si", 0.5919, 0.1512, 0.767], ["O", 0.6104, 0.0739, 0.6894], ["O", 0.3015, 0.6534, 0.9504], ["O", 0.9293, 0.252, 0.7075], ["Mg", 0.8193, 0.04, 0.7142], ["O", 0.174, 0.8546, 0.777], ["Si", 0.7084, 0.9531, 0.8738], ["Si", 0.697, 0.6882, 0.9506], ["O", 0.3335, 0.6677, 0.6252], ["Si", 0.3732, 0.3702, 0.8938], ["Si", 0.3848, 0.8414, 0.884], ["Si", 0.8357, 0.3404, 0.6331], ["Mg", 0.8273, 0.5389, 0.6726], ["Mg", 0.1768, 0.7169, 0.6901], ["O", 0.2053, 0.3752, 0.7216], ["O", 0.2568, 0.2166, 0.7525], ["Si", 0.4628, 0.7033, 0.647], ["Mg", 0.3163, 0.1733, 0.7873], ["N", 0.5264, 0.3235, 0.8439], ["O", 0.9807, 0.6218, 0.9113], ["O", 0.529, 0.485, 0.6196], ["N", 0.2591, 0.0889, 0.8301], ["Si", 0.7701, 0.7199, 0.8406], ["Mg", 0.5347, 0.8453, 0.761], ["O", 0.9972, 0.4574, 0.6229], ["O", 0.3821, 0.5022, 0.7638], ["Mg", 0.6051, 0.2501, 0.8174]]}, "structure_after_r2scan": {"lattice_angstrom": [[9.567, 5.524, 0.0], [-9.567, 5.524, 0.0], [0.0, 0.0, 48.019]], "sites_fractional": [["Ga", 0.9997, 0.4971, 0.585], ["Ga", 0.1619, 0.8344, 0.5847], ["Ga", 0.0007, 0.0029, 0.5827], ["Ga", 0.1674, 0.3342, 0.5836], ["Ga", 0.3334, 0.6687, 0.5858], ["Ga", 0.3307, 0.1667, 0.584], ["Ga", 0.4987, 0.4941, 0.5834], ["Ga", 0.6617, 0.8246, 0.5827], ["Ga", 0.5047, 0.0062, 0.5868], ["Ga", 0.6699, 0.3359, 0.583], ["Ga", 0.833, 0.6665, 0.5831], ["Ga", 0.8313, 0.1661, 0.5853], ["N", 0.1662, 0.6669, 0.5726], ["N", 0.3334, 0.9996, 0.572], ["N", 0.1694, 0.1705, 0.5692], ["N", 0.3344, 0.503, 0.5716], ["N", 0.4996, 0.8344, 0.5725], ["N", 0.4992, 0.3286, 0.5705], ["N", 0.6639, 0.6637, 0.5697], ["N", 0.8266, 0.9961, 0.5721], ["N", 0.6677, 0.1669, 0.5704], ["N", 0.8391, 0.5043, 0.57], ["N", 0.9979, 0.8349, 0.5704], ["N", 0.9995, 0.3303, 0.571], ["Ga", 0.1663, 0.6665, 0.531], ["Ga", 0.334, 0.0004, 0.531], ["Ga", 0.1679, 0.1678, 0.5295], ["Ga", 0.3335, 0.5006, 0.5306], ["Ga", 0.4996, 0.834, 0.5308], ["Ga", 0.4998, 0.3321, 0.53], ["Ga", 0.6665, 0.6662, 0.5295], ["Ga", 0.8323, 0.0001, 0.5305], ["Ga", 0.6665, 0.1663, 0.5304], ["Ga", 0.8346, 0.5007, 0.53], ["Ga", 0.9999, 0.8334, 0.53], ["Ga", 0.9997, 0.3327, 0.5304], ["N", 0.0, 0.5, 0.5169], ["N", 0.1667, 0.8333, 0.5169], ["N", 0.0, 0.0, 0.5169], ["N", 0.1667, 0.3333, 0.5169], ["N", 0.3333, 0.6667, 0.5169], ["N", 0.3333, 0.1667, 0.5169], ["N", 0.5, 0.5, 0.5169], ["N", 0.6667, 0.8333, 0.5169], ["N", 0.5, 0.0, 0.5169], ["N", 0.6667, 0.3333, 0.5169], ["N", 0.8333, 0.6667, 0.5169], ["N", 0.8333, 0.1667, 0.5169], ["Ga", 0.0, 0.5, 0.4761], ["Ga", 0.1667, 0.8333, 0.4761], ["Ga", 0.0, 0.0, 0.4761], ["Ga", 0.1667, 0.3333, 0.4761], ["Ga", 0.3333, 0.6667, 0.4761], ["Ga", 0.3333, 0.1667, 0.4761], ["Ga", 0.5, 0.5, 0.4761], ["Ga", 0.6667, 0.8333, 0.4761], ["Ga", 0.5, 0.0, 0.4761], ["Ga", 0.6667, 0.3333, 0.4761], ["Ga", 0.8333, 0.6667, 0.4761], ["Ga", 0.8333, 0.1667, 0.4761], ["N", 0.1667, 0.6667, 0.4628], ["N", 0.3333, 1.0, 0.4628], ["N", 0.1667, 0.1667, 0.4628], ["N", 0.3333, 0.5, 0.4628], ["N", 0.5, 0.8333, 0.4628], ["N", 0.5, 0.3333, 0.4628], ["N", 0.6667, 0.6667, 0.4628], ["N", 0.8333, 1.0, 0.4628], ["N", 0.6667, 0.1667, 0.4628], ["N", 0.8333, 0.5, 0.4628], ["N", 0.0, 0.8333, 0.4628], ["N", 1.0, 0.3333, 0.4628], ["Ga", 0.1667, 0.6667, 0.422], ["Ga", 0.3333, 1.0, 0.422], ["Ga", 0.1667, 0.1667, 0.422], ["Ga", 0.3333, 0.5, 0.422], ["Ga", 0.5, 0.8333, 0.422], ["Ga", 0.5, 0.3333, 0.422], ["Ga", 0.6667, 0.6667, 0.422], ["Ga", 0.8333, 1.0, 0.422], ["Ga", 0.6667, 0.1667, 0.422], ["Ga", 0.8333, 0.5, 0.422], ["Ga", 0.0, 0.8333, 0.422], ["Ga", 1.0, 0.3333, 0.422], ["N", 0.0, 0.5, 0.4087], ["N", 0.1667, 0.8333, 0.4087], ["N", 0.0, 0.0, 0.4087], ["N", 0.1667, 0.3333, 0.4087], ["N", 0.3333, 0.6667, 0.4087], ["N", 0.3333, 0.1667, 0.4087], ["N", 0.5, 0.5, 0.4087], ["N", 0.6667, 0.8333, 0.4087], ["N", 0.5, 0.0, 0.4087], ["N", 0.6667, 0.3333, 0.4087], ["N", 0.8333, 0.6667, 0.4087], ["N", 0.8333, 0.1667, 0.4087], ["Ga", 0.0, 0.5, 0.368], ["Ga", 0.1667, 0.8333, 0.368], ["Ga", 0.0, 0.0, 0.368], ["Ga", 0.1667, 0.3333, 0.368], ["Ga", 0.3333, 0.6667, 0.368], ["Ga", 0.3333, 0.1667, 0.368], ["Ga", 0.5, 0.5, 0.368], ["Ga", 0.6667, 0.8333, 0.368], ["Ga", 0.5, 0.0, 0.368], ["Ga", 0.6667, 0.3333, 0.368], ["Ga", 0.8333, 0.6667, 0.368], ["Ga", 0.8333, 0.1667, 0.368], ["N", 0.1667, 0.6667, 0.3546], ["N", 0.3333, 1.0, 0.3546], ["N", 0.1667, 0.1667, 0.3546], ["N", 0.3333, 0.5, 0.3546], ["N", 0.5, 0.8333, 0.3546], ["N", 0.5, 0.3333, 0.3546], ["N", 0.6667, 0.6667, 0.3546], ["N", 0.8333, 1.0, 0.3546], ["N", 0.6667, 0.1667, 0.3546], ["N", 0.8333, 0.5, 0.3546], ["N", 0.0, 0.8333, 0.3546], ["N", 1.0, 0.3333, 0.3546], ["H", 0.3333, 1.0, 0.3334], ["H", 0.1667, 0.1667, 0.3334], ["H", 0.3333, 0.5, 0.3334], ["H", 0.5, 0.8333, 0.3334], ["H", 0.6667, 0.6667, 0.3334], ["H", 0.6667, 0.1667, 0.3334], ["H", 0.8333, 0.5, 0.3334], ["H", 0.0, 0.8333, 0.3334], ["H", 1.0, 0.3333, 0.3334], ["Ga", 0.998, 0.4987, 0.9985], ["Ga", 0.1678, 0.8349, 0.9992], ["Ga", 0.0006, 0.0075, 0.9977], ["Ga", 0.169, 0.3363, 0.9959], ["Ga", 0.3358, 0.6681, 0.0022], ["Ga", 0.3314, 0.1656, 0.002], ["Ga", 0.506, 0.5039, 0.9998], ["Ga", 0.6682, 0.8322, 0.0026], ["Ga", 0.4927, 0.9919, 0.0011], ["Ga", 0.6656, 0.3325, 0.0012], ["Ga", 0.8371, 0.6689, 0.0013], ["Ga", 0.8258, 0.1662, 0.9988], ["N", 0.1668, 0.6657, 0.0124], ["N", 0.3304, 0.9965, 0.0145], ["N", 0.1648, 0.1713, 0.0134], ["N", 0.3372, 0.5024, 0.0123], ["N", 0.5017, 0.83, 0.0151], ["N", 0.5019, 0.3372, 0.0138], ["N", 0.6702, 0.6667, 0.0148], ["N", 0.8327, 0.0041, 0.013], ["N", 0.6599, 0.162, 0.0135], ["N", 0.8344, 0.5004, 0.0133], ["N", 0.0039, 0.8392, 0.0123], ["N", 0.9975, 0.3318, 0.0113], ["Ga", 0.1662, 0.6666, 0.0538], ["Ga", 0.3327, 0.9994, 0.0544], ["Ga", 0.1656, 0.1675, 0.0534], ["Ga", 0.3336, 0.4992, 0.0535], ["Ga", 0.5004, 0.8329, 0.0551], ["Ga", 0.5004, 0.3342, 0.0541], ["Ga", 0.6668, 0.6661, 0.0547], ["Ga", 0.8344, 0.0016, 0.0537], ["Ga", 0.666, 0.1658, 0.054], ["Ga", 0.8337, 0.5002, 0.054], ["Ga", 0.0013, 0.8354, 0.0534], ["Ga", 0.0001, 0.3328, 0.0527], ["N", 0.0, 0.5, 0.0674], ["N", 0.1667, 0.8333, 0.0674], ["N", 0.0, 0.0, 0.0674], ["N", 0.1667, 0.3333, 0.0674], ["N", 0.3333, 0.6667, 0.0674], ["N", 0.3333, 0.1667, 0.0674], ["N", 0.5, 0.5, 0.0674], ["N", 0.6667, 0.8333, 0.0674], ["N", 0.5, 0.0, 0.0674], ["N", 0.6667, 0.3333, 0.0674], ["N", 0.8333, 0.6667, 0.0674], ["N", 0.8333, 0.1667, 0.0674], ["Ga", 0.0, 0.5, 0.1082], ["Ga", 0.1667, 0.8333, 0.1082], ["Ga", 0.0, 0.0, 0.1082], ["Ga", 0.1667, 0.3333, 0.1082], ["Ga", 0.3333, 0.6667, 0.1082], ["Ga", 0.3333, 0.1667, 0.1082], ["Ga", 0.5, 0.5, 0.1082], ["Ga", 0.6667, 0.8333, 0.1082], ["Ga", 0.5, 0.0, 0.1082], ["Ga", 0.6667, 0.3333, 0.1082], ["Ga", 0.8333, 0.6667, 0.1082], ["Ga", 0.8333, 0.1667, 0.1082], ["N", 0.1667, 0.6667, 0.1215], ["N", 0.3333, 1.0, 0.1215], ["N", 0.1667, 0.1667, 0.1215], ["N", 0.3333, 0.5, 0.1215], ["N", 0.5, 0.8333, 0.1215], ["N", 0.5, 0.3333, 0.1215], ["N", 0.6667, 0.6667, 0.1215], ["N", 0.8333, 1.0, 0.1215], ["N", 0.6667, 0.1667, 0.1215], ["N", 0.8333, 0.5, 0.1215], ["N", 0.0, 0.8333, 0.1215], ["N", 1.0, 0.3333, 0.1215], ["Ga", 0.1667, 0.6667, 0.1623], ["Ga", 0.3333, 1.0, 0.1623], ["Ga", 0.1667, 0.1667, 0.1623], ["Ga", 0.3333, 0.5, 0.1623], ["Ga", 0.5, 0.8333, 0.1623], ["Ga", 0.5, 0.3333, 0.1623], ["Ga", 0.6667, 0.6667, 0.1623], ["Ga", 0.8333, 1.0, 0.1623], ["Ga", 0.6667, 0.1667, 0.1623], ["Ga", 0.8333, 0.5, 0.1623], ["Ga", 0.0, 0.8333, 0.1623], ["Ga", 1.0, 0.3333, 0.1623], ["N", 0.0, 0.5, 0.1756], ["N", 0.1667, 0.8333, 0.1756], ["N", 0.0, 0.0, 0.1756], ["N", 0.1667, 0.3333, 0.1756], ["N", 0.3333, 0.6667, 0.1756], ["N", 0.3333, 0.1667, 0.1756], ["N", 0.5, 0.5, 0.1756], ["N", 0.6667, 0.8333, 0.1756], ["N", 0.5, 0.0, 0.1756], ["N", 0.6667, 0.3333, 0.1756], ["N", 0.8333, 0.6667, 0.1756], ["N", 0.8333, 0.1667, 0.1756], ["Ga", 0.0, 0.5, 0.2163], ["Ga", 0.1667, 0.8333, 0.2163], ["Ga", 0.0, 0.0, 0.2163], ["Ga", 0.1667, 0.3333, 0.2163], ["Ga", 0.3333, 0.6667, 0.2163], ["Ga", 0.3333, 0.1667, 0.2163], ["Ga", 0.5, 0.5, 0.2163], ["Ga", 0.6667, 0.8333, 0.2163], ["Ga", 0.5, 0.0, 0.2163], ["Ga", 0.6667, 0.3333, 0.2163], ["Ga", 0.8333, 0.6667, 0.2163], ["Ga", 0.8333, 0.1667, 0.2163], ["N", 0.1667, 0.6667, 0.2297], ["N", 0.3333, 1.0, 0.2297], ["N", 0.1667, 0.1667, 0.2297], ["N", 0.3333, 0.5, 0.2297], ["N", 0.5, 0.8333, 0.2297], ["N", 0.5, 0.3333, 0.2297], ["N", 0.6667, 0.6667, 0.2297], ["N", 0.8333, 1.0, 0.2297], ["N", 0.6667, 0.1667, 0.2297], ["N", 0.8333, 0.5, 0.2297], ["N", 0.0, 0.8333, 0.2297], ["N", 1.0, 0.3333, 0.2297], ["H", 0.3333, 1.0, 0.2509], ["H", 0.1667, 0.1667, 0.2509], ["H", 0.3333, 0.5, 0.2509], ["H", 0.5, 0.8333, 0.2509], ["H", 0.6667, 0.6667, 0.2509], ["H", 0.6667, 0.1667, 0.2509], ["H", 0.8333, 0.5, 0.2509], ["H", 0.0, 0.8333, 0.2509], ["H", 1.0, 0.3333, 0.2509], ["N", 0.1987, 0.3571, 0.9579], ["O", 0.0138, 0.4728, 0.8526], ["Mg", 0.8906, 0.2865, 0.7671], ["Mg", 0.1811, 0.4814, 0.6486], ["O", 0.3643, 0.9691, 0.8707], ["Mg", 0.3851, 0.5053, 0.8069], ["Si", 0.0884, 0.8284, 0.654], ["O", 0.8983, 0.1109, 0.7578], ["O", 0.9774, 0.3484, 0.8038], ["O", 0.8341, 0.0157, 0.6696], ["O", 0.5218, 0.8452, 0.6659], ["Si", 0.5967, 0.4651, 0.8555], ["O", 0.8014, 0.984, 0.9012], ["Mg", 0.7647, 0.2705, 0.7042], ["N", 0.3405, 0.2322, 0.9138], ["Si", 0.9774, 0.0157, 0.6755], ["Mg", 0.4887, 0.3176, 0.9453], ["Si", 0.343, 0.3863, 0.7442], ["O", 0.6582, 0.3158, 0.9629], ["O", 0.0183, 0.4594, 0.7406], ["O", 0.8355, 0.6895, 0.9628], ["O", 0.2972, 0.1605, 0.6234], ["O", 0.9876, 0.8866, 0.9055], ["O", 0.8111, 0.3494, 0.6661], ["O", 0.4873, 0.4233, 0.725], ["O", 0.4389, 0.9047, 0.9672], ["Si", 0.7016, 0.2248, 0.9416], ["O", 0.6794, 0.8149, 0.9646], ["Si", 0.2452, 0.7728, 0.7959], ["O", 0.7063, 0.8674, 0.7804], ["Si", 0.8326, 0.8455, 0.8972], ["Mg", 0.9726, 0.766, 0.7809], ["Si", 0.1611, 0.1784, 0.6327], ["O", 0.927, 0.0511, 0.8119], ["O", 0.0197, 0.0617, 0.618], ["O", 0.9844, 0.011, 0.7088], ["O", 0.9875, 0.5077, 0.961], ["O", 0.0887, 0.8211, 0.852], ["Mg", 0.6846, 0.0408, 0.6521], ["Si", 0.2484, 0.9306, 0.8446], ["N", 0.7755, 0.8318, 0.8622], ["Si", 0.0821, 0.4858, 0.8217], ["O", 0.3459, 0.7482, 0.7754], ["O", 0.3357, 0.8664, 0.9166], ["O", 0.9819, 0.8844, 0.6609], ["O", 0.0933, 0.7142, 0.726], ["O", 0.9833, 0.9412, 0.7693], ["Mg", 0.5296, 0.6566, 0.8961], ["O", 0.61, 0.7398, 0.6287], ["O", 0.2693, 0.3018, 0.8642], ["O", 0.8684, 0.5824, 0.7609], ["O", 0.1308, 0.5066, 0.6877], ["O", 0.105, 0.6279, 0.8053], ["Mg", 0.674, 0.4407, 0.7433], ["O", 0.51, 0.9957, 0.7534], ["O", 0.3212, 0.4849, 0.9073], ["O", 0.1689, 0.8096, 0.9596], ["O", 0.0217, 0.6688, 0.6635], ["Mg", 0.8131, 0.998, 0.9436], ["Si", 0.3092, 0.8068, 0.948], ["O", 0.1886, 0.3342, 0.6229], ["N", 0.71, 0.7194, 0.9172], ["O", 0.723, 0.0686, 0.8529], ["O", 0.8726, 0.7687, 0.8151], ["O", 0.3346, 0.1639, 0.9654], ["O", 0.7687, 0.1416, 0.96], ["O", 0.8259, 0.3352, 0.9214], ["Si", 0.2263, 0.4811, 0.9357], ["O", 0.6998, 0.2675, 0.7465], ["O", 0.3694, 0.8258, 0.709], ["O", 0.325, 0.3103, 0.8103], ["O", 0.6973, 0.1609, 0.7951], ["Si", 0.3367, 0.2445, 0.8393], ["Si", 0.6599, 0.6147, 0.6347], ["Si", 0.9578, 0.5715, 0.735], ["Si", 0.8678, 0.9819, 0.7811], ["O", 0.5678, 0.1361, 0.9233], ["O", 0.1269, 0.1593, 0.6655], ["Mg", 0.0714, 0.0976, 0.7426], ["Si", 0.5302, 0.9033, 0.6996], ["Si", 0.0805, 0.4001, 0.7141], ["O", 0.3243, 0.8726, 0.8228], ["O", 0.4872, 0.1843, 0.7844], ["O", 0.8256, 0.4905, 0.7124], ["N", 0.5257, 0.8309, 0.882], ["Mg", 0.3492, 0.0164, 0.6399], ["O", 0.5117, 0.0172, 0.6245], ["O", 0.8107, 0.6736, 0.6205], ["O", 0.6225, 0.8633, 0.7197], ["O", 0.2381, 0.6902, 0.8762], ["O", 0.7178, 0.3628, 0.6193], ["O", 0.2349, 0.9102, 0.6711], ["O", 0.2361, 0.508, 0.8291], ["Mg", 0.9948, 0.7661, 0.9346], ["O", 0.7717, 0.5747, 0.8555], ["O", 0.4004, 0.5688, 0.6659], ["Mg", 0.3979, 0.0886, 0.9054], ["Si", 0.966, 0.4807, 0.928], ["O", 0.1556, 0.8611, 0.622], ["Mg", 0.0101, 0.9522, 0.8339], ["O", 0.0952, 0.461, 0.9159], ["Mg", 0.8455, 0.1646, 0.8223], ["O", 0.8158, 0.1864, 0.6239], ["O", 0.6716, 0.5795, 0.6672], ["Mg", 0.2956, 0.8492, 0.7446], ["N", 0.5263, 0.4846, 0.8841], ["Mg", 0.0204, 0.6393, 0.8704], ["Mg", 0.1904, 0.497, 0.8714], ["O", 0.5575, 0.5294, 0.961], ["Mg", 0.5068, 0.5218, 0.6907], ["O", 0.5894, 0.5822, 0.8303], ["Mg", 0.1854, 0.17, 0.944], ["O", 0.9942, 0.0324, 0.9601], ["Si", 0.5918, 0.1434, 0.7686], ["O", 0.6278, 0.0708, 0.6921], ["O", 0.2948, 0.6465, 0.9503], ["O", 0.9361, 0.2538, 0.7092], ["Mg", 0.8184, 0.0365, 0.7145], ["O", 0.1855, 0.8583, 0.7777], ["Si", 0.6941, 0.9394, 0.872], ["Si", 0.6919, 0.683, 0.9505], ["O", 0.3343, 0.6679, 0.6253], ["Si", 0.3665, 0.3612, 0.8931], ["Si", 0.3751, 0.8314, 0.8846], ["Si", 0.836, 0.3393, 0.6338], ["Mg", 0.8316, 0.5406, 0.673], ["Mg", 0.1839, 0.7182, 0.6907], ["O", 0.2141, 0.3851, 0.7246], ["O", 0.2649, 0.2208, 0.7531], ["Si", 0.4649, 0.7061, 0.6468], ["Mg", 0.294, 0.1449, 0.7881], ["N", 0.5124, 0.296, 0.8455], ["O", 0.9749, 0.6112, 0.9114], ["O", 0.5297, 0.4832, 0.6201], ["N", 0.241, 0.0694, 0.8318], ["Si", 0.7553, 0.7007, 0.8386], ["Mg", 0.5436, 0.8318, 0.7605], ["O", 0.9969, 0.457, 0.6234], ["O", 0.3985, 0.5064, 0.7669], ["Mg", 0.564, 0.1768, 0.8229]]}, "definitions": "The barrier for holes is the channel's valence edge less the insulator's, and that for electrons is the insulator's conduction edge less the channel's. By our own rule, the glass's valence edge passes over one filled level for every 20 anions, which in oxides usually puts it 0.2 to 0.7 eV under the highest, and with nitrogen can put it further. Its conduction edge passes over up to as many empty levels that are spread over fewer than ten atoms.", "run_times": ["r²SCAN and HSE06 on the channel's crystal (4 atoms): 11 s on 16 vCPUs (Intel Xeon).", "melt, quench and vibrations of the glass with PET-MAD, 6 runs (126 atoms): 2,773 to 2,915 s each on 4 vCPUs (AMD EPYC).", "r²SCAN relaxation of the glass in the DFT code, 6 runs (126 atoms): 111 to 414 s each on 16 vCPUs (AMD EPYC).", "levels of the glass in the DFT code, once with HSE06 and twice with dielectric-dependent PBE0, 6 runs (126 atoms): 285 to 457 s each on 16 vCPUs (AMD EPYC).", "melt and quench of the insulator on the channel with PET-MAD, 10 runs (308 atoms): 1,350 to 2,013 s each on 16 vCPUs (AMD EPYC).", "r²SCAN relaxation of the stack in the DFT code, 10 runs (398 atoms): 383 to 1,468 s each on 16 vCPUs (Intel Xeon)."]}